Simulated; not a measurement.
{"formula": "La2Se2S", "space_group": "Cmc2_1", "property": "electric field gradients and quadrupole couplings", "method": {"name": "r²SCAN+rVV10", "program": "dft", "known_error": "In our tests on 74 crystals, 83 quadrupole couplings of various elements lay typically 10% from the measured ones, and within 25% four times in five, though small ones can be far off."}, "notes": ["The gradients are for atoms at rest. Vzz is the tensor's principal value of largest size. A coupling is the size of eQVzz/h, for the isotope's tabulated quadrupole moment Q (Stone, IAEA, INDC(NDS)-0833, 2021). A site's number counts its element's sites in the structure's order.", "The remaining notes are on the crystal's structure and ground state.", "The gap in r²SCAN+rVV10 is typically 20 to 30% too narrow, by our tests."], "caution": "Some of these results are doubtful; see the notes after them.", "structure": {"cell": {"a": 4.279, "b": 17.675, "c": 7.38}, "sites": [["La", "4a", 0, 0.0532, 0], ["La", "4a", 0, 0.3154, 0.029], ["Se", "4a", 0, 0.3082, 0.4695], ["Se", "4a", 0, 0.4671, 0.2047], ["S", "4a", 0, 0.1095, 0.3643]], "relaxed_in": "r²SCAN+rVV10", "starting_structure": "a calculated one from the Alexandria database"}, "values": {"sites": {"La1": {"Vzz_1e21_V_per_m2": 7.58, "asymmetry": 0.81, "Vzz_axis": "at 80° to its shortest bond (to S)", "isotope": "139La", "quadrupole_coupling_size_MHz": 37.8, "highest_NQR_line_MHz": 7.52}, "La2": {"Vzz_1e21_V_per_m2": 12.3, "asymmetry": 0.28, "Vzz_axis": "at 67° to its shortest bond (to S)", "isotope": "139La", "quadrupole_coupling_size_MHz": 61.1, "highest_NQR_line_MHz": 13.0}, "Se1": {"Vzz_1e21_V_per_m2": -3.95, "asymmetry": 0.1}, "Se2": {"Vzz_1e21_V_per_m2": -5.41, "asymmetry": 0.92}, "S": {"Vzz_1e21_V_per_m2": -1.71, "asymmetry": 0.45, "isotope": "33S", "quadrupole_coupling_size_MHz": 2.87, "highest_NQR_line_MHz": 1.48}}}, "ground_state": {"method": "r²SCAN+rVV10", "program": "dft", "energy_above_hull_meV_per_atom": 80, "magnetic_order": "none"}, "notes_on_the_results": {"notes": ["Where the asymmetry is near 1, Vzz's sign and axis say little."]}, "run_times": {"this_property": ["r²SCAN+rVV10 single point with electric field gradients (10 atoms, 160 k-points): 33 s on 4 vCPUs (AMD EPYC)."]}}